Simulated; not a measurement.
{"formula": "ZrNi2B2", "space_group": "I4/mmm", "property": "Bader charges", "method": {"name": "r²SCAN, with Bader's analysis of the density", "program": "our DFT code", "known_error": "In our tests on over 100 crystals, our DFT code's and VASP's mean charges of an element differed by 0.01 e in the median, and by about 0.3 e at most, in perchlorates, where our DFT code's match a calculation with all the electrons."}, "notes": ["A Bader charge is not an oxidation state: in a salt it's usually smaller, and in an alloy it also counts how the atoms share the space.", "Our own script averages the atoms' charges, and gives any maximum of the density on a bond between two like atoms of a non-metal or metalloid to those atoms.", "Electrons between the atoms, as in an electride, count as an atom's unless the density has a maximum there."], "structure": {"cell": {"a": 3.433, "c": 8.732}, "sites": [["Zr", "2a", 0, 0, 0], ["Ni", "4d", 0, 0.5, 0.25], ["B", "4e", 0, 0, 0.3976]], "relaxed_in": "r²SCAN", "starting_structure": "a calculated one from the Alexandria database"}, "values": {"mean_charges_e": {"Zr": 1.82, "Ni": -0.21, "B": -0.7}, "mean_basin_volumes_Å3": {"Zr": 11.6, "Ni": 10.7, "B": 9.2}}, "ground_state": {"method": "r²SCAN", "program": "our DFT code", "energy_above_hull_meV_per_atom": 29, "magnetic_order": "none"}, "run_times": {"this_property": ["Our DFT code, r²SCAN single point with Bader charges (5 atoms, 1,600 k-points): 11 s on 4 vCPUs (AMD EPYC)."]}}